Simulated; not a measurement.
{"formula": "U2NpZrN4", "space_group": "P2/m", "property": "electric field gradients and quadrupole couplings", "method": {"name": "r²SCAN", "program": "dft", "known_error": "In our tests on 74 crystals, none a known magnet or with a U, 83 quadrupole couplings lay typically 10% from the measured ones, but small ones can be far off, and in four salts with nearly degenerate d orbitals Fe's Mössbauer splittings were mostly 1.6 to 3 times too large."}, "notes": ["The gradients are for atoms at rest. Vzz is the tensor's principal value of largest size. A coupling is the size of eQVzz/h, for the isotope's tabulated quadrupole moment Q (Stone, IAEA, INDC(NDS)-0833, 2021). A site's number counts its element's sites in the structure's order.", "Spin–orbit coupling is left out, which can move the gradients at and beside U and Np. In our tests it moved some heavy elements' by next to nothing, and Bi's in Bi₂Se₃ by over half.", "The remaining notes are on the crystal's structure and ground state.", "A partly filled 5f shell has several states in r²SCAN, and a calculation can end in one that is up to 0.1 eV per atom above the lowest, with another gap and another ranking of the magnetic orders. In our tests, r²SCAN's volumes for metals with moments on uranium, plutonium or americium ran from 6% too small to 15% too large. In our tests against measurement, r²SCAN bound U₂N₃ too strongly, by 0.12 to 0.15 eV per atom, though it had UN's formation energy right.", "The ground state's moments on uranium and neptunium are the spins alone, without the orbital moments that spin–orbit coupling brings. The real moments on uranium and neptunium, and their order, may be quite different, and in many such metals they vanish.", "DFT can miss strong correlation in the 5f bands of uranium and neptunium, so the real states at the Fermi level may be quite different.", "r²SCAN can give a metal moments that are too large, or that the real one lacks, and can choose the wrong order."], "caution": "Some of these results are doubtful; see the notes after them.", "structure": {"cell": {"a": 5.945, "b": 3.391, "c": 5.914, "beta": 109.07}, "sites": [["U", "1a", 0, 0, 0], ["U", "1f", 0, 0.5, 0.5], ["Np", "1e", 0.5, 0.5, 0], ["Zr", "1g", 0.5, 0, 0.5], ["N", "2m", 0.2538, 0, 0.7317], ["N", "2n", 0.2618, 0.5, 0.2688]], "relaxed_in": "r²SCAN", "starting_structure": "a calculated one from the Alexandria database"}, "values": {"sites": {"U1": {"Vzz_1e21_V_per_m2": null}, "U2": {"Vzz_1e21_V_per_m2": null}, "Np": {"Vzz_1e21_V_per_m2": null}, "Zr": {"Vzz_1e21_V_per_m2": -2.87, "asymmetry": 0.2, "isotope": "91Zr", "quadrupole_coupling_size_MHz": 12.2, "highest_NQR_line_MHz": 3.64}, "N1": {"Vzz_1e21_V_per_m2": 1.43, "asymmetry": 0.06, "Vzz_axis": "along its bonds to U and Zr", "isotope": "14N", "quadrupole_coupling_size_MHz": 0.704, "highest_NQR_line_MHz": 0.538}, "N2": {"Vzz_1e21_V_per_m2": -1.35, "asymmetry": 0.11, "Vzz_axis": "along its bonds to Np and U", "isotope": "14N", "quadrupole_coupling_size_MHz": 0.667, "highest_NQR_line_MHz": 0.519}}}, "ground_state": {"method": "r²SCAN", "program": "dft", "energy_above_hull_meV_per_atom": 8, "magnetic_order": "antiferromagnetic"}, "notes_on_the_results": {"notes": ["In 10²¹ V/m², Vzz comes out as −11.0 (asymmetry 0.74) at U1, +14.0 (asymmetry 0.15) at U2 and −15.7 (asymmetry 0.24) at Np. That isn't given as a value, since the f shell may be partly filled, and this calculation can't be relied on for which of its orbitals are filled.", "By Löwdin's projections, N1's p orbital along the axis of Vzz holds 1.32 electrons, and the two across it 1.34 each on average; N2's p orbital along the axis of Vzz holds 1.36 electrons, and the two across it 1.34 each on average. These counts move charge from anions to cations, so they compare only between sites with like neighbours, and to about 0.03 electron. In our tests an imbalance of under 0.2 electron followed the gradient poorly.", "At Zr, a coarser mesh of k-points may change the gradient by up to a quarter, or by 0.04 × 10²¹ V/m² where it is small.", "The gradients are those of the magnetic state, whose order, uneven filling of the orbitals or slight distortion can give a site a gradient or an asymmetry that the structure's symmetry forbids. Where it makes a site's atoms differ, the largest is given. Vzz runs from +1.06 to +1.43 at N1 and from −1.35 to −1.07 at N2. An NQR line leaves out the hyperfine field of that order, which would split it.", "The remaining notes are on the crystal's structure and ground state.", "In its magnetic order, a distortion shifts atoms by up to 0.02 Å, which is averaged out in the structure that is given.", "Spin–orbit coupling takes the ground state's density of states at the Fermi level from 0.57 to 0.69 per eV per atom."]}, "run_times": {"this_property": ["r²SCAN single point with electric field gradients, 2 runs (16 atoms, spin-polarised): 7.7 min (420 k-points) and 13 min (880 k-points) on 16 vCPUs (Intel Xeon).", "r²SCAN single point (16 atoms, 432 k-points, spin-polarised): 6.2 min on 16 vCPUs (Intel Xeon).", "Together these used 7.3 vCPU-hours."]}}